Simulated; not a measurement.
{"formula": "Mg5Al", "space_group": "P-62m", "property": "optical response and colour of a metal", "method": {"name": "r²SCAN", "program": "dft", "known_error": "In our tests on 21 metals, its reflectance near 633 nm missed the measured one by 4 percentage points in the median, but by 19 to 28 in copper, TiN and AuAl₂, and in an earlier test by 38 in VN."}, "notes": ["The spectrum is that of independent particles, without local fields or spin–orbit coupling. The free electrons' damping isn't calculated, but taken as 0.1 eV. The transitions between bands are smeared by 0.1 eV, and their lifetimes, which would smooth peaks and dips, are left out.", "A reflectance is a flat surface's at normal incidence, and the colour is that of its mirror reflection in daylight. They and ε are means over polarisations. The film is free-standing and has that mean ε, and the sunlight is AM1.5G. The sphere is far smaller than the wavelength, and a value for a range is a mean over photon energy.", "The lowest plasmon is taken as the first energy at which ε₁ rises through zero with an ε₂ under 2, or under 5 if that zero is sharp. The strongest peak of energy loss can lie far higher. Over 8 eV ε₁ often grazes zero, so the plasmon can be many eV wide, and another zero could have counted. Its energy hasn't been tested against measurement."], "structure": {"cell": {"a": 5.407, "c": 5.039}, "sites": [["Mg", "2c", "1/3", "2/3", 0], ["Mg", "3g", 0.3243, 0, 0.5], ["Al", "1a", 0, 0, 0]], "relaxed_in": "r²SCAN", "starting_structure": "a calculated one, made by putting other elements into a structure from the Materials Project or the Crystallography Open Database and relaxing it with the learned potential PET-OMat"}, "values": {"unscreened_plasma_energy_of_free_electrons_eV": 7.28, "polarisation_of_plasmon_and_onset": "none, as they are those of the mean ε", "lowest_plasmon_eV": 11.71, "interband_onset_eV": null, "reflectance_percent": {"450 nm": 90, "550 nm": 89, "633 nm": 89, "650 nm": 89}, "permittivity_at_633_nm": {"ε1": -34, "ε2": 13}, "interband_ε2": {"0.5 eV": 189, "0.75 eV": 95, "1 eV": 59, "1.25 eV": 43, "1.5 eV": 29, "2 eV": 11, "3 eV": 3.2, "5 eV": 0.61}, "plasmonic_quality_−ε1/ε2_at_633_nm": 2.7, "colour_CIELAB": {"L*": 96, "a*": 0, "b*": 0, "C*": 0}, "sunlight_absorbed_by_an_opaque_piece_percent": 11, "daylight_through_a_10_nm_film_percent": 20, "width_of_hyperbolic_range_eV": 0.0, "absorption_of_a_small_sphere_in_water_um2_per_um3": {"400 to 700 nm": 4.6, "700 to 1350 nm": 1.2}, "mean_interband_ε2_from_800_to_2500_nm": 73}, "ground_state": {"method": "r²SCAN", "program": "dft", "energy_above_hull_meV_per_atom": 28, "magnetic_order": "none"}, "notes_on_the_results": {"notes": ["The free electrons' plasma energy is 7.28 eV (7.2 across c and 7.4 along c). With the transitions between bands, the lowest plasmon lies at 11.71 eV, where the mean ε₁ rises through zero and ε₂, with the free electrons' part, is 0.06.", "Up to 8 eV, the mean ε₂ of the transitions between bands has a local peak of 216 at 0.4 eV. It is already over 1 at 0.3 eV, the lowest energy that is looked at, so no onset is given. But it falls under 1 higher up. Counting only energies below 5 eV, it stays there longest from 4.35 eV, and that stretch lasts up to 19 eV, as far as is looked. A clear window, in which it stays under 1 just above the plasmon, is looked for only where the plasmon lies under 5 eV.", "The absorption of a small sphere of it in water has no strong, clear peak between 0.5 and 5 eV, but rises to 193 μm² per μm³ by 5 eV. The sphere's plasmon needs ε₁ near −3.5 and a small ε₂."]}, "run_times": {"this_property": ["r²SCAN single point with independent-particle optics (6 atoms, 576 k-points, 66 bands, k·p interpolation between the k-points): 53 s on 4 vCPUs (AMD EPYC)."]}}